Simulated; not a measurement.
{"formula": "Mg4Sn5", "space_group": "I4/mmm", "property": "Bader charges", "method": {"name": "r²SCAN, with Bader's analysis of the density", "program": "our DFT code", "known_error": "In our tests on over 100 crystals, our DFT code's and VASP's mean charges of an element differed by 0.01 e in the median, and by about 0.3 e at most, in perchlorates, where our DFT code's match a calculation with all the electrons."}, "notes": ["Sites are numbered by element in the order of the structure's list, and are given only where an element's atoms differ by 0.05 e or more.", "A Bader charge is not an oxidation state: in a salt it's usually smaller, and in an alloy it also counts how the atoms share the space.", "Our own script averages the atoms' charges, and gives any maximum of the density on a bond between two like atoms of a non-metal or metalloid to those atoms.", "Electrons between the atoms, as in an electride, count as an atom's unless the density has a maximum there.", "The values leave out spin–orbit coupling.", "The remaining notes are on the crystal's structure and ground state.", "r²SCAN puts grey tin, the reference for Sn, about 0.1 eV per atom too far below white tin, the metal (against the real difference in Mehl et al., arXiv:2010.07168). So a metal's formation energy can be about 0.1 eV too high for each Sn atom, as our fit to measured intermetallics also finds, with a wide scatter. That changes its energy above the hull only where elemental Sn is a competing phase."], "structure": {"cell": {"a": 9.858, "c": 4.535}, "sites": [["Mg", "8i", 0.3318, 0, 0], ["Sn", "2a", 0, 0, 0], ["Sn", "8h", 0.3284, 0.3284, 0]], "relaxed_in": "r²SCAN", "starting_structure": "a calculated one from the Alexandria database"}, "values": {"mean_charges_e": {"Mg": 1.04, "Sn": -0.83}, "charges_of_unlike_sites_e": {"Sn1": -0.48, "Sn2": -0.92}, "mean_basin_volumes_Å3": {"Mg": 12.9, "Sn": 33.8}}, "ground_state": {"method": "r²SCAN", "program": "our DFT code", "energy_above_hull_meV_per_atom": 206, "magnetic_order": "none"}, "run_times": {"this_property": ["Our DFT code, r²SCAN single point with Bader charges (9 atoms, 375 k-points): 25 s on 4 vCPUs (Intel Xeon)."]}}